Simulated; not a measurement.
{"formula": "Ba2SrCaTe4", "space_group": "P2/m", "property": "large polarons", "method": {"name": "r²SCAN+rVV10, by Fröhlich's model and Feynman's solution of it, from the band masses, the Born charges and the vibrations at Γ, with the response to a field in r²SCAN", "program": "dft", "known_error": "In our tests on six simple semiconductors and halides, the electrons' coupling lay within 20% of the value that follows from measurements in five (listed by Devreese, arXiv:cond-mat/0004497) and was half of it in CuCl (whose measured phonon we took from memory), and holes, edges of d or f bands and compounds of Pb, Bi or Po weren't tested."}, "notes": ["Spin–orbit coupling is left out. Where an edge is made of the levels of Te, other than s levels, it can change that carrier's mass severalfold, and the other values change with the mass.", "Masses are in electron masses, at the polar phonons' energy from each band edge, and α is the Fröhlich coupling. The model leaves out short-range forces, which can trap a carrier whatever its α.", "Here k is in the reciprocal vectors of the cell that is given.", "The remaining notes are on the crystal's structure and ground state.", "The gap in r²SCAN+rVV10 is typically 20 to 30% too narrow, by our tests.", "With spin–orbit coupling a gap in r²SCAN+rVV10 is usually too narrow, so it needn't be nearer the real one than the gap without."], "values": {"electron_frohlich_coupling": null, "electron_polaron_binding_meV": null, "electron_polaron_mass_m_e": null, "hole_frohlich_coupling": 1.64, "hole_polaron_binding_meV": 34, "hole_polaron_mass_m_e": 0.66, "mean_longitudinal_polar_phonon_meV": 20}, "structure": {"cell": {"a": 8.278, "b": 4.78, "c": 8.295, "beta": 109.43}, "sites": [["Ba", "1a", 0, 0, 0], ["Ba", "1e", 0.5, 0.5, 0], ["Sr", "1f", 0, 0.5, 0.5], ["Ca", "1g", 0.5, 0, 0.5], ["Te", "2m", 0.2498, 0, 0.7326], ["Te", "2n", 0.2625, 0.5, 0.2711]], "relaxed_in": "r²SCAN+rVV10", "starting_structure": "a calculated one from the Alexandria database"}, "ground_state": {"method": "r²SCAN+rVV10", "program": "dft", "energy_above_hull_meV_per_atom": 21, "magnetic_order": "none"}, "notes_on_the_results": {"notes": ["ε∞ is 5.57 and ε₀ is 11.2, and 1/ε∞ − 1/ε₀, as a mean over directions, is 0.0904. The longitudinal polar modes that screen most lie between 17 and 23 meV.", "Electrons, at the zone-boundary point k = (0.5, 0.5, −0.5): the conductivity mass is 0.38, and α uses ⟨√m⟩² = 0.39, over 2 bands. Summed over the polar modes, α is 1.48, and with a mean phonon of 20 meV the length √(ħ/2mω) is 22.0 Å. The polaron is bound by 30.3 meV, and its mass is 0.50. None of these numbers for the electrons counts as a value, since in r²SCAN+rVV10 another valley at Γ, or a flat stretch of the band, lies within 0.05 eV of their edge, and the model leaves that out.", "Holes, at Γ: the conductivity mass is 0.47, and α uses ⟨√m⟩² = 0.48. Summed over the polar modes, α is 1.64, and with a mean phonon of 20 meV the length √(ħ/2mω) is 19.8 Å. The polaron is bound by 33.8 meV, and its mass is 0.66. By direction and band, the masses run from about 0.23 to 0.69 or more, so one mass stands for them only roughly."]}, "run_times": {"this_property": ["r²SCAN+rVV10 finite-difference Γ-point phonons with their ground state (8 atoms, 54 k-points): 2.0 min on 16 vCPUs (Intel Xeon).", "r²SCAN DFPT permittivity and Born charges with their ground state (8 atoms, 54 k-points, further k-points of its own for the field's response): 34 s on 16 vCPUs (AMD EPYC).", "r²SCAN+rVV10 single point with band energies, 2 runs (8 atoms, 32 k-points, bands at 105 k-points): 13 to 20 s each on 16 vCPUs (Intel Xeon).", "r²SCAN+rVV10 single point with band energies, 2 runs (8 atoms, 32 k-points, bands at 5 k-points): 11 s each on 4 vCPUs (Intel Xeon).", "Together these used 52 vCPU-minutes."]}}